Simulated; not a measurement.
{"formula": "Y3AsSe2", "space_group": "P-3m1", "property": "Bader charges", "method": {"name": "r²SCAN, with Bader's analysis of the density", "program": "our DFT code", "known_error": "In our tests on over 100 crystals, our DFT code's and VASP's mean charges of an element differed by 0.01 e in the median, and by about 0.3 e at most, in perchlorates, where our DFT code's match a calculation with all the electrons."}, "notes": ["A Bader charge is not an oxidation state: in a salt it's usually smaller, and in an alloy it also counts how the atoms share the space.", "Our own script averages the atoms' charges, and gives any maximum of the density on a bond between two like atoms of a non-metal or metalloid to those atoms.", "Electrons between the atoms, as in an electride, count as an atom's unless the density has a maximum there."], "caution": "The crystal's structure or ground state is in some doubt; see the notes after the results.", "values": {"mean_charges_e": {"Y": 1.74, "As": -1.98, "Se": -1.62}, "mean_basin_volumes_Å3": {"Y": 16.0, "As": 32.9, "Se": 32.2}}, "structure": {"cell": {"a": 4.089, "c": 10.025}, "sites": [["Y", "1a", 0, 0, 0], ["Y", "2d", "1/3", "2/3", 0.3407], ["As", "1b", 0, 0, 0.5], ["Se", "2d", "1/3", "2/3", 0.834]], "relaxed_in": "r²SCAN", "starting_structure": "a calculated one from the Open Quantum Materials Database"}, "ground_state": {"method": "r²SCAN", "program": "our DFT code", "energy_above_hull_meV_per_atom": 14, "magnetic_order": "none"}, "notes_on_the_results": {"notes": ["The remaining notes are on the crystal's structure and ground state.", "The crystal lies 14 meV per atom above another structure of this formula, one from Alexandria in space group Immm."]}, "run_times": {"this_property": ["Our DFT code, r²SCAN single point with Bader charges (6 atoms, 576 k-points): 16 s on 4 vCPUs (AMD EPYC)."]}}